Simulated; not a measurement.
{"formula": "YTiCo2", "space_group": "P4/mmm", "property": "optical response and colour of a metal", "method": {"name": "r²SCAN", "program": "dft", "known_error": "In our tests on 21 metals, its reflectance near 633 nm missed the measured one by 4 percentage points in the median, but by 19 to 28 in copper, TiN and AuAl₂, and in an earlier test by 38 in VN."}, "notes": ["The spectrum is that of independent particles, without local fields or spin–orbit coupling. The free electrons' damping isn't calculated, but taken as 0.1 eV. The transitions between bands are smeared by 0.1 eV, and their lifetimes, which would smooth peaks and dips, are left out.", "A reflectance is a flat surface's at normal incidence, and the colour is that of its mirror reflection in daylight. They and ε are means over polarisations. The film is free-standing and has that mean ε, and the sunlight is AM1.5G. The sphere is far smaller than the wavelength, and a value for a range is a mean over photon energy. The dip is the lowest clear local minimum from 390 to 750 nm, and its place is only rough.", "These are the figures of the magnetic order that is given, and can change much with that order. The plasma energy and colour can be far off if the moments are false.", "The lowest plasmon is taken as the first energy at which ε₁ rises through zero with an ε₂ under 2, or under 5 if that zero is sharp. The strongest peak of energy loss can lie far higher. Over 8 eV ε₁ often grazes zero, so the plasmon can be many eV wide, and another zero could have counted. Its energy hasn't been tested against measurement.", "The remaining notes are on the crystal's structure and ground state.", "r²SCAN puts the magnetic metals Cr, Fe and Co too low in energy beside many of their compounds, so one that has been made can seem unstable, most of all where that element is among its competing phases.", "r²SCAN can give a metal moments that are too large, or that the real one lacks, and can choose the wrong order."], "structure": {"cell": {"a": 3.119, "c": 6.6}, "sites": [["Y", "1a", 0, 0, 0], ["Ti", "1b", 0, 0, 0.5], ["Co", "2h", 0.5, 0.5, 0.2959]], "relaxed_in": "r²SCAN", "starting_structure": "a calculated one from the Alexandria database"}, "values": {"unscreened_plasma_energy_of_free_electrons_eV": 3.4, "least_unscreened_plasma_energy_over_polarisations_eV": 2.86, "polarisation_of_plasmon_and_onset": "across c", "lowest_plasmon_eV": 13.97, "interband_onset_eV": null, "reflectance_percent": {"450 nm": 52, "550 nm": 52, "633 nm": 52, "650 nm": 51}, "permittivity_at_633_nm": {"ε1": 8.0, "ε2": 23}, "dip_in_reflectance": {"wavelength_nm": 660, "reflectance_percent": 51}, "interband_ε2": {"0.5 eV": 28, "0.75 eV": 24, "1 eV": 25, "1.25 eV": 25, "1.5 eV": 25, "2 eV": 23, "3 eV": 19, "5 eV": 8.5}, "colour_CIELAB": {"L*": 78, "a*": 0, "b*": 0, "C*": 0}, "sunlight_absorbed_by_an_opaque_piece_percent": 46, "daylight_through_a_10_nm_film_percent": 19, "width_of_hyperbolic_range_eV": 0.0, "absorption_of_a_small_sphere_in_water_um2_per_um3": {"400 to 700 nm": 11, "700 to 1350 nm": 4.5}, "mean_interband_ε2_from_800_to_2500_nm": 25}, "ground_state": {"method": "r²SCAN", "program": "dft", "energy_above_hull_meV_per_atom": 64, "magnetic_order": "antiferromagnetic"}, "notes_on_the_results": {"notes": ["The free electrons' plasma energy is 3.40 eV (3.6 across c and 2.9 along c). The plasmon is given for light polarised across c, where the crystal conducts best. That polarisation's ε₁ first rises through zero at 0.70 eV, but with an ε₂ of 22 that is too damped to count as a plasmon. The lowest zero that is sharp, or has little loss, is the plasmon at 13.97 eV.", "Up to 8 eV, the mean ε₂ of the transitions between bands has a local peak of 5.3 at 6.9 eV. For light polarised across c, the ε₂ of the transitions between bands is already over 1 at 0.3 eV, the lowest energy that is looked at, so no onset is given. A clear window, in which it stays under 1 just above the plasmon, is looked for only where the plasmon lies under 5 eV.", "At 633 nm, depending on the polarisation, it reflects 53% across c and 49% along c, a contrast of 5 points by the unrounded values.", "The absorption of a small sphere of it in water has no strong, clear peak between 0.5 and 5 eV, but rises to 64 μm² per μm³ by 5 eV. The sphere's plasmon needs ε₁ near −3.5 and a small ε₂.", "From 2.69 eV to 2.94 eV, ε₁ is negative for one polarisation and positive for another, and that is the widest of several such stretches. But to count as hyperbolic it has to be larger in size than ε₂ in both, and no such range is 0.05 eV wide. Within that stretch it comes nearest at 2.76 eV, where ε is −0.20 + 21i across c and 5.5 + 18i along c."]}, "run_times": {"this_property": ["r²SCAN single point with independent-particle optics (8 atoms, 1,734 k-points, 867-point k-mesh for the optics, 138 bands, k·p interpolation between the k-points, spin-polarised): 88 s on 16 vCPUs (Intel Xeon)."]}}